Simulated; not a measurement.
{"formula": "Zr2Ir2BiAs", "space_group": "Pm", "property": "orbital make-up of the electronic states", "method": {"name": "r²SCAN, with Löwdin's projections of the states", "program": "our DFT code", "known_error": "In our tests on 61 crystals, our DFT code and VASP agreed within 0.05 eV on a centre and 1 point on a share nine times in ten, but another choice of orbitals often changes a share by 10 to 60% of itself, and typically moves a centre by 0.1 eV, or by 0.3 for an early metal's d and 0.7 for a metal's p."}, "notes": ["Our DFT code projects the states on free atoms' orbitals, made orthogonal by Löwdin's method, and our own script averages over energy, so counts and shares are approximate.", "A shell's centre is the mean energy of the middle 80% of its filled states, over all its element's atoms, and its marks are the means around their 10% and 90% points. Its count includes its share of the bonds, so a formally empty shell has one too.", "Energies are from the valence-band top, and states are counted down to −12 eV, or −17 for Zr 4d, Bi 6s, Bi 6p, As 4s and As 4p. A shell may have gaps between its marks, so its centre is a mean and needn't be a level. Weight in a distant band can pull a mark far out, and the centre too.", "The shares of the highest filled and the lowest empty state are means over any states that are degenerate with them. Those within 0.3 eV can differ, since a flatter band nearby can outweigh that state.", "These states are calculated without spin–orbit coupling, which would split Bi 6p and Ir 5d, and could mix or swap the make-up of the band edges.", "The remaining notes are on the crystal's structure and ground state.", "The ground state's band edges weren't searched for again with spin–orbit coupling, so its gap with that may be too wide. The ground state's two gaps alone don't show whether spin–orbit coupling has inverted the bands.", "Without spin–orbit coupling, the gap in r²SCAN of a compound of Pb, Bi or Po can be far wider than the real one, as it is in PbTe and Bi₂Te₃.", "With spin–orbit coupling a gap in r²SCAN is usually too narrow, unless the bands are inverted, so it needn't be nearer the real one than the gap without."], "caution": "Some of these results are doubtful; see the notes after them.", "structure": {"cell": {"a": 10.89, "b": 4.443, "c": 10.911, "beta": 109.5}, "sites": [["Zr", "1a", 0, 0, 0], ["Zr", "1a", 0.2417, 0, 0.7544], ["Zr", "1a", 0.4909, 0, 0.5081], ["Zr", "1a", 0.7497, 0, 0.27], ["Zr", "1b", 0.1206, 0.5, 0.3921], ["Zr", "1b", 0.3748, 0.5, 0.1343], ["Zr", "1b", 0.6141, 0.5, 0.8768], ["Zr", "1b", 0.874, 0.5, 0.6327], ["Ir", "1a", 0.0007, 0, 0.7543], ["Ir", "1a", 0.2411, 0, 0.5134], ["Ir", "1a", 0.5049, 0, 0.2678], ["Ir", "1a", 0.745, 0, 0.0067], ["Ir", "1b", 0.1237, 0.5, 0.1218], ["Ir", "1b", 0.3623, 0.5, 0.875], ["Ir", "1b", 0.6102, 0.5, 0.6245], ["Ir", "1b", 0.8739, 0.5, 0.3943], ["Bi", "1a", 0.2449, 0, 0.2586], ["Bi", "1a", 0.4953, 0, 0.009], ["Bi", "1a", 0.7444, 0, 0.7546], ["Bi", "1b", 0.8728, 0.5, 0.1345], ["As", "1a", 0.9963, 0, 0.5113], ["As", "1b", 0.1228, 0.5, 0.8803], ["As", "1b", 0.3676, 0.5, 0.6331], ["As", "1b", 0.6207, 0.5, 0.3873]], "relaxed_in": "r²SCAN", "starting_structure": "a calculated one from the Open Quantum Materials Database"}, "values": {"filled_shells": {"Zr 4d": {"electrons_per_atom": 3.0, "centre_eV": -2.27, "lower_mark_eV": -5.8, "upper_mark_eV": -0.5}, "Ir 5d": {"electrons_per_atom": 8.1, "centre_eV": -2.76, "lower_mark_eV": -4.6, "upper_mark_eV": -1.2}, "Bi 6s": {"electrons_per_atom": 1.6, "centre_eV": -11.66, "lower_mark_eV": -12.1, "upper_mark_eV": -7.7}, "Bi 6p": {"electrons_per_atom": 3.5, "centre_eV": -3.47, "lower_mark_eV": -5.6, "upper_mark_eV": -0.7}, "As 4s": {"electrons_per_atom": 1.6, "centre_eV": -11.52, "lower_mark_eV": -11.9, "upper_mark_eV": -7.7}, "As 4p": {"electrons_per_atom": 3.7, "centre_eV": -3.74, "lower_mark_eV": -5.6, "upper_mark_eV": -0.9}}, "shares_within_0.3_eV_of_the_valence_band_top_percent": {"Zr 4d": 61, "Ir 5d": 16, "Bi 6p": 11, "As 4p": 5, "the rest": 7}, "shares_within_0.3_eV_of_the_conduction_band_bottom_percent": {"As 4s": 23, "Zr 4d": 15, "Bi 6s": 14, "Ir 5d": 3, "As 4p": 1, "Bi 6p": 1, "the rest": 44}, "shares_of_the_highest_filled_state_percent": {"Zr 4d": 82, "Bi 6p": 9, "As 4p": 1, "Ir 5d": 1, "the rest": 7}, "shares_of_the_lowest_empty_state_percent": {"As 4s": 27, "Bi 6s": 18, "Zr 4d": 2, "Ir 5d": 1, "the rest": 51}}, "ground_state": {"method": "r²SCAN", "program": "our DFT code", "energy_above_hull_meV_per_atom": 30, "magnetic_order": "none"}, "notes_on_the_results": {"notes": ["The rest of the states lies in shells that aren't named, such as most elements' outer s, or in no orbital, as between the atoms. At the conduction-band bottom it is so large that the named shells are a poor description. Most metals' empty p shells aren't projected on, so their neighbours' counts and shares take in part of that weight."]}, "run_times": {"this_property": ["Our DFT code, r²SCAN single point with density of states (24 atoms, 63 k-points, 468-point k-mesh for the density of states): 4.9 min on 16 vCPUs (AMD EPYC)."]}}